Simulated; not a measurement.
{"formula": "V3Ni4Ga2", "space_group": "P-3m1", "property": "magnetocrystalline anisotropy and orbital moments", "method": {"name": "r²SCAN with spin–orbit coupling, in the projected form, by second variation, summed by tetrahedra", "program": "dft", "known_error": "On 20 ferromagnetic metals in our tests, given their measured structures and orders, it had the measured easy direction for 16 and the anisotropy constant within a factor of two for 10, but another order can reverse its sign. r²SCAN has no unique form for spins that can tilt. On 60 random magnets with small cells, in the DFT code but with smearing, older PAW data and coarser k-meshes, the spin–orbit part in its multicollinear form, which we trust less, differed from the projected form's by a median of 21%, and had the other sign for 6. In the projected form, second variation came within 10% of self-consistent runs for 56 of the 58 of those that had both."}, "notes": ["The anisotropy is for 0 K, and includes the dipolar energy. We haven't tested the orbital moments against measurements.", "The remaining notes are on the crystal's structure and ground state.", "r²SCAN can give a metal moments that are too large, or that the real one lacks, and can choose the wrong order."], "caution": "Some of these results are doubtful; see the notes after them.", "structure": {"cell": {"a": 4.059, "c": 7.606}, "sites": [["V", "1a", 0, 0, 0], ["V", "2d", "1/3", "2/3", 0.4334], ["Ni", "2c", 0, 0, 0.3341], ["Ni", "2d", "1/3", "2/3", 0.0979], ["Ga", "2d", "1/3", "2/3", 0.7784]], "relaxed_in": "r²SCAN", "starting_structure": "a calculated one from the Alexandria database"}, "values": {"anisotropy_constant_MJ_per_m3": -0.1, "anisotropy_energy_meV_per_magnetic_atom": -0.017, "easy_plane_at_right_angles_to": "c", "direction_is_clear_of_the_k_point_error": true, "orbital_moments_μB": {"spins along c": {"V2": 0.009, "Ni1": 0.027, "Ni2": 0.014}, "spins along a": {"V2": -0.002, "Ni1": 0.027, "Ni2": 0.017}}}, "ground_state": {"method": "r²SCAN", "program": "dft", "energy_above_hull_meV_per_atom": 30, "magnetic_order": "antiferromagnetic", "kind_of_order_is_decided_in_this_method": false}, "notes_on_the_results": {"notes": ["In the calculated order, spins are parallel out to 5.01 Å, and opposed in all of the Ni1–Ni1 pairs at 5.08 Å and in none of the Ni1–V2 pairs at 6.25 Å. That leaves out the Ni atoms with smaller moments. An element's sites are numbered as they come in the structure. The real crystal's pattern can be another.", "Spin–orbit coupling is added to the collinear state by second variation. In r²SCAN the spin moments within atomic spheres are V2 ±0.81, Ni1 ±0.49, Ni2 ±0.22 μB. The magnetic atoms are taken to be those of V2 and Ni1.", "The spins lie in the plane at right angles to c. Along c they cost 0.0170 meV per magnetic atom more, so K = −0.100 MJ/m³, to within about 0.008 from the k-points and how they are summed.", "In meV per magnetic atom, the energy along a less that along c is made of −0.0011 from spin–orbit coupling in second variation with smearing, −0.0029 from removing the smearing and −0.0131 from the dipolar fields between the atoms (without a sample's shape). Half the change in each element's spin–orbit energy is V −0.0065, Ni −0.0017, Ga +0.0066. That splits what two elements cause together equally between them, and would add up to the first part if second order were exact. The shares leave out what removing the smearing adds, so they are at best a rough guide to which element causes the anisotropy.", "Orbital moments are means over a site's atoms, projected on orthogonalised (Löwdin) atomic orbitals, in second variation, and positive where parallel to the atom's spin.", "The elements' parts nearly cancel, so second variation may be far off a self-consistent result.", "The dipolar part is summed over the spin density of the run without spin–orbit coupling. It leaves out each atom's field on itself, taking an atom to be all the points that lie nearest to it. With touching spheres as the atoms, it would be −0.0132 meV per magnetic atom, in place of −0.0131.", "In its projected form, r²SCAN sees the spin density only along the direction that is being tested, so a tilt of the spins away from that direction has no exchange field.", "The finest k-mesh has 1,800 points. The directions' energies are summed on it by tetrahedra, which have no smearing but converge more slowly with the k-mesh. The density, the spin and orbital moments and the elements' shares have a Gaussian smearing of 0.1 eV. The PAW data and the cutoff, of 528 eV, are the defaults of the DFT code.", "The remaining notes are on the crystal's structure and ground state.", "The magnetic order is undecided, since the lowest states are too close to rank with confidence."]}, "run_times": {"this_property": ["r²SCAN single point (18 atoms, 225 k-points, spin-polarised): 44 s on 8 vCPUs (Intel Xeon).", "NumPy and SciPy, dipolar sum over the spin density: 11 s on 8 vCPUs (Intel Xeon).", "r²SCAN single point with force-theorem magnetic anisotropy, continued from the converged state (18 atoms, 225 k-points, 1,800-point k-mesh for the non-self-consistent bands, spin-polarised): 8.7 min on 8 vCPUs (Intel Xeon).", "Together these used 77 vCPU-minutes."]}}